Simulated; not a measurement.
{"formula": "Rb3YAc2O6", "space_group": "C2/m", "property": "electric field gradients and quadrupole couplings", "method": {"name": "r²SCAN", "program": "dft", "known_error": "In our tests on 74 crystals, 83 quadrupole couplings of various elements lay typically 10% from the measured ones, and within 25% four times in five, though small ones can be far off."}, "notes": ["The gradients are for atoms at rest. Vzz is the tensor's principal value of largest size. A coupling is the size of eQVzz/h, for the isotope's tabulated quadrupole moment Q (Stone, IAEA, INDC(NDS)-0833, 2021). A site's number counts its element's sites in the structure's order.", "We haven't compared a gradient at Ac with measurement, so the known error doesn't cover it.", "The values leave out spin–orbit coupling.", "The remaining notes are on the crystal's structure and ground state.", "The gap in r²SCAN is typically 20 to 30% too narrow, by our tests.", "With spin–orbit coupling a gap in r²SCAN is usually too narrow, so it needn't be nearer the real one than the gap without."], "structure": {"cell": {"a": 6.478, "b": 11.225, "c": 6.904, "beta": 108.12}, "sites": [["Rb", "2a", 0, 0, 0], ["Rb", "4g", 0, 0.3386, 0], ["Y", "2d", 0, 0.5, 0.5], ["Ac", "4h", 0, 0.1669, 0.5], ["O", "4i", 0.2498, 0, 0.6825], ["O", "8j", 0.2159, 0.3448, 0.6828]], "relaxed_in": "r²SCAN", "starting_structure": "a calculated one from the Alexandria database"}, "values": {"sites": {"Rb1": {"Vzz_1e21_V_per_m2": -9.62, "asymmetry": 0.06, "Vzz_axis": "at 38° to its shortest bond (to O)", "isotope": "87Rb", "quadrupole_coupling_size_MHz": 31.0, "highest_NQR_line_MHz": 15.5}, "Rb2": {"Vzz_1e21_V_per_m2": -8.83, "asymmetry": 0.04, "Vzz_axis": "at 50° to its shortest bond (to O)", "isotope": "87Rb", "quadrupole_coupling_size_MHz": 28.5, "highest_NQR_line_MHz": 14.3}, "Y": {"Vzz_1e21_V_per_m2": 6.18, "asymmetry": 0.0}, "Ac": {"Vzz_1e21_V_per_m2": 49.6, "asymmetry": 0.01}, "O1": {"Vzz_1e21_V_per_m2": 1.24, "asymmetry": 0.45, "isotope": "17O", "quadrupole_coupling_size_MHz": 0.766, "highest_NQR_line_MHz": 0.222}, "O2": {"Vzz_1e21_V_per_m2": 1.34, "asymmetry": 0.46, "isotope": "17O", "quadrupole_coupling_size_MHz": 0.83, "highest_NQR_line_MHz": 0.24}}}, "ground_state": {"method": "r²SCAN", "program": "dft", "energy_above_hull_meV_per_atom": 17, "magnetic_order": "none"}, "run_times": {"this_property": ["r²SCAN single point with electric field gradients (12 atoms, 180 k-points): 38 s on 4 vCPUs (Intel Xeon)."]}}